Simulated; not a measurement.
{"formula": "CsKNi2Cl8", "space_group": "R-3", "property": "refractive index and optical absorption", "method": {"name": "r²SCAN+U+rVV10 by independent particles, moved to HSE06's gap, without excitons, local fields, phonons or spin–orbit coupling", "program": "dft", "known_error": "We have no test on magnets, and in our tests on 54 other crystals with direct gaps over 1.2 eV, it missed the refractive index measured below the gap by 3% on average."}, "notes": ["In a magnet one shift for all transitions is crude, and those within an ion's own shell, which colour many such crystals, are missing.", "The onsets share the error of HSE06's gap. In our tests on 44 magnetic insulators of 3d metals, HSE06 missed the measured gap, mostly an edge of absorption, by 0.7 eV on average, and was usually too wide.", "The remaining notes are on the crystal's structure and ground state.", "In our tests on five chlorides and bromides, the gap in r²SCAN with a U was up to 1.5 eV too narrow.", "r²SCAN+U+rVV10 can choose the wrong magnetic order, or give one to a crystal that really has none."], "caution": "Some of these results are doubtful; see the notes after them.", "structure": {"cell": {"a": 6.591, "c": 27.989}, "sites": [["Cs", "3a", 0, 0, 0], ["K", "3b", 0, 0, 0.5], ["Ni", "6c", 0, 0, 0.2557], ["Cl", "6c", 0, 0, 0.3326], ["Cl", "18f", 0.0009, 0.3906, 0.4369]], "relaxed_in": "r²SCAN+U+rVV10 (U = 2.4 eV on Ni)", "starting_structure": "a calculated one from the Alexandria database"}, "values": {"refractive_index_at_long_wavelengths": 1.83, "electronic_permittivity": 3.33, "refractive_index_at_589_nm": 1.98, "refractive_index_at_589_nm_by_polarisation": {"across c": 1.98, "along c": 1.97}, "birefringence_at_long_wavelengths": 0.01, "birefringence_at_589_nm": 0.014, "abbe_number": null, "onset_of_direct_absorption_at_1_per_μm_eV": 2.75, "onset_above_band_gap_eV": 0.05, "onset_of_direct_absorption_at_10_per_μm_eV": 2.85, "direct_absorption_at_589_nm_per_μm": 0, "efficiency_of_an_ideal_solar_cell_0.5_μm_thick_by_direct_absorption_percent": 7.8}, "ground_state": {"method": "r²SCAN+U+rVV10", "program": "dft", "energy_above_hull_meV_per_atom": 178, "magnetic_order": "antiferromagnetic"}, "notes_on_the_results": {"notes": ["Every transition is moved up by 1.09 eV, which makes the least direct gap 2.73 eV, as in HSE06. The band gap in HSE06 is 2.70 eV, and without phonons nothing is absorbed between the two.", "The transition across r²SCAN+U+rVV10's least direct gap is forbidden or nearly so: its Kane energy 2|p|²/m is under 0.01 eV. The first transition at that point whose mean Kane energy is 1 eV or more lies 2.49 eV higher.", "The polarisations' onsets lie close together: their spread, from where one reaches 1 per μm to where all do, is 0.05 eV.", "Up to 10 eV, the mean ε₂, smoothed by 0.1 eV, has peaks of 4.3 at 3.1 eV, 0.94 at 4.2 eV, 3.1 at 5.3 eV and 3.8 at 6.1 eV.", "The mean index rises by 0.2320 from 656 to 486 nm, for an Abbe number of 4.2, which doesn't count, since the crystal absorbs at or near those wavelengths.", "Sunlight (AM1.5G) offers 4.0 mA/cm² above the band gap of 2.70 eV, of which a film 500 nm thick on a mirror, with no reflection at its front, absorbs 3.5. With only the radiative loss of a perfect absorber with that gap, a film's efficiency would be 7.8%.", "The order of its spins splits polarisations that the given structure makes alike, so the spread of the onsets is unsure, and the birefringence may owe something to that order."]}, "run_times": {"this_property": ["HSE06 single point with band energies (24 atoms, 12 k-points, bands at 7 k-points, spin-polarised): 1.9 min on 32 vCPUs (Intel Xeon).", "r²SCAN+U+rVV10 single point with independent-particle optics (24 atoms, 54 k-points, 254 bands, k·p interpolation between the k-points, spin-polarised): 3.6 min on 16 vCPUs (Intel Xeon).", "r²SCAN+U+rVV10 single point with independent-particle optics (24 atoms, 54 k-points, 1 k-point for the optics, 65 empty bands, spin-polarised): 2.1 min on 16 vCPUs (Intel Xeon).", "Together these used 2.5 vCPU-hours."]}}